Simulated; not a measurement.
{"series": "Ions by the loss of NHMe from B(NHMe)X2, in the gas", "what_changes": "the ligand X", "about": "These values are gathered from the members' own records, and the series may have further members that aren't given here. A pair of members is compared in the methods that have both. The methods disagree on it if two put it in opposite orders, each by more than any stated margin, and it's otherwise too close to tell if one is within that margin. Signs are counted likewise. A percentage is null where the mean size is within the margin. Agreement between methods doesn't show that they're right.", "quantities": [{"quantity": "the threshold at 0 K of dissociative attachment, with the electron on what is lost, in eV", "methods_and_checks": ["A threshold is the least energy that an electron has to bring for the parts at rest, with no barrier or resonance calculated, and a negative one means that the step gives out energy. Single points in PySCF, in a triple-zeta basis with diffuse functions (quadruple zeta for CCSD(T)), on ωB97X-D3(BJ) structures, with a shared spin–orbit shift and, unless the value is vertical, zero-point energy. A member may never have been made. Each ion has the lowest form that any start reached. Other isomers weren't searched for, and may lie lower. Thresholds of attachment aren't checked against measurements."], "members": [{"member": "e⁻ + BH2(NHMe) → BH2 + NHMe⁻ (X = H)", "ωB97M-V": 5.52, "PBE0-D3(BJ)": 5.47, "r²SCAN-D4": 5.3, "B2GP-PLYP-D3(BJ)": 5.43, "CCSD(T)": 5.42}, {"member": "e⁻ + BMe2(NHMe) → BMe2 + NHMe⁻ (X = Me)", "ωB97M-V": 5.23, "PBE0-D3(BJ)": 5.13, "r²SCAN-D4": 4.96, "B2GP-PLYP-D3(BJ)": 5.16, "CCSD(T)": 5.17}, {"member": "e⁻ + BCl2(NHMe) → BCl2 + NHMe⁻ (X = Cl)", "ωB97M-V": 5.29, "PBE0-D3(BJ)": 5.18, "r²SCAN-D4": 4.98, "B2GP-PLYP-D3(BJ)": 5.21, "CCSD(T)": 5.17}], "agreement": {"margin": 0.05, "all methods": {"on_each_member's_sign": {"agree": 3, "disagree": 0}, "on_each_pair's_order": {"agree": 2, "disagree": 0, "too_close_to_tell": 1}}, "PBE0-D3(BJ) against ωB97M-V": {"on_each_member's_sign": {"agree": 3, "disagree": 0}, "on_each_pair's_order": {"agree": 2, "disagree": 0, "too_close_to_tell": 1}, "mean_difference": -0.0867, "mean_absolute_difference_as_percent_of_the_mean_size": 1.6, "mean_absolute_difference_in_changes_between_members_as_percent_of_their_mean_size": 20.7}, "r²SCAN-D4 against ωB97M-V": {"on_each_member's_sign": {"agree": 3, "disagree": 0}, "on_each_pair's_order": {"agree": 2, "disagree": 0, "too_close_to_tell": 1}, "mean_difference": -0.267, "mean_absolute_difference_as_percent_of_the_mean_size": 5.0, "mean_absolute_difference_in_changes_between_members_as_percent_of_their_mean_size": 31.0}, "B2GP-PLYP-D3(BJ) against ωB97M-V": {"on_each_member's_sign": {"agree": 3, "disagree": 0}, "on_each_pair's_order": {"agree": 2, "disagree": 0, "too_close_to_tell": 1}, "mean_difference": -0.08, "mean_absolute_difference_as_percent_of_the_mean_size": 1.5, "mean_absolute_difference_in_changes_between_members_as_percent_of_their_mean_size": 6.9}, "CCSD(T) against ωB97M-V": {"on_each_member's_sign": {"agree": 3, "disagree": 0}, "on_each_pair's_order": {"agree": 2, "disagree": 0, "too_close_to_tell": 1}, "mean_difference": -0.0933, "mean_absolute_difference_as_percent_of_the_mean_size": 1.7, "mean_absolute_difference_in_changes_between_members_as_percent_of_their_mean_size": 20.7}}}, {"quantity": "the threshold at 0 K of dissociative ionisation, in eV", "methods_and_checks": ["A threshold is the least energy that an electron has to bring for the parts at rest, with no barrier or resonance calculated, and a negative one means that the step gives out energy. Single points in PySCF, in a triple-zeta basis with diffuse functions (quadruple zeta for CCSD(T)), on ωB97X-D3(BJ) structures, with a shared spin–orbit shift and, unless the value is vertical, zero-point energy. A member may never have been made. Each ion has the lowest form that any start reached. Other isomers weren't searched for, and may lie lower. The check that follows covers only the members that are marked as within it. On 16 measured thresholds of dissociative ionisation (of halomethanes, three hydrides and three carbonyls), ωB97M-V is off by a mean of 0.25 eV (2.1%), which passes the limit of 3% that was set beforehand, as do its trends."], "members": [{"member": "e⁻ + BH2(NHMe) → BH2⁺ + NHMe + 2 e⁻ (X = H)", "ωB97M-V": 14.07, "PBE0-D3(BJ)": 14.17, "r²SCAN-D4": 14.1, "B2GP-PLYP-D3(BJ)": 14.0, "CCSD(T)": 14.07}, {"member": "e⁻ + BMe2(NHMe) → BMe2⁺ + NHMe + 2 e⁻ (X = Me)", "ωB97M-V": 11.49, "PBE0-D3(BJ)": 11.48, "r²SCAN-D4": 11.32, "B2GP-PLYP-D3(BJ)": 11.52, "CCSD(T)": 11.67}, {"member": "e⁻ + BCl2(NHMe) → BCl2⁺ + NHMe + 2 e⁻ (X = Cl)", "ωB97M-V": 12.88, "PBE0-D3(BJ)": 12.89, "r²SCAN-D4": 12.71, "B2GP-PLYP-D3(BJ)": 12.87, "CCSD(T)": 12.95}], "agreement": {"margin": 0.05, "all methods": {"on_each_member's_sign": {"agree": 3, "disagree": 0}, "on_each_pair's_order": {"agree": 3, "disagree": 0}}, "PBE0-D3(BJ) against ωB97M-V": {"on_each_member's_sign": {"agree": 3, "disagree": 0}, "on_each_pair's_order": {"agree": 3, "disagree": 0}, "mean_difference": 0.0333, "mean_absolute_difference_as_percent_of_the_mean_size": 0.3, "mean_absolute_difference_in_changes_between_members_as_percent_of_their_mean_size": 4.3}, "r²SCAN-D4 against ωB97M-V": {"on_each_member's_sign": {"agree": 3, "disagree": 0}, "on_each_pair's_order": {"agree": 3, "disagree": 0}, "mean_difference": -0.103, "mean_absolute_difference_as_percent_of_the_mean_size": 1.0, "mean_absolute_difference_in_changes_between_members_as_percent_of_their_mean_size": 7.8}, "B2GP-PLYP-D3(BJ) against ωB97M-V": {"on_each_member's_sign": {"agree": 3, "disagree": 0}, "on_each_pair's_order": {"agree": 3, "disagree": 0}, "mean_difference": -0.0167, "mean_absolute_difference_as_percent_of_the_mean_size": 0.3, "mean_absolute_difference_in_changes_between_members_as_percent_of_their_mean_size": 3.9}, "CCSD(T) against ωB97M-V": {"on_each_member's_sign": {"agree": 3, "disagree": 0}, "on_each_pair's_order": {"agree": 3, "disagree": 0}, "mean_difference": 0.0833, "mean_absolute_difference_as_percent_of_the_mean_size": 0.7, "mean_absolute_difference_in_changes_between_members_as_percent_of_their_mean_size": 7.0}}}, {"quantity": "the threshold at 0 K of dissociative attachment, with the electron on what remains, in eV", "methods_and_checks": ["A threshold is the least energy that an electron has to bring for the parts at rest, with no barrier or resonance calculated, and a negative one means that the step gives out energy. Single points in PySCF, in a triple-zeta basis with diffuse functions (quadruple zeta for CCSD(T)), on ωB97X-D3(BJ) structures, with a shared spin–orbit shift and, unless the value is vertical, zero-point energy. A member may never have been made. Each ion has the lowest form that any start reached. Other isomers weren't searched for, and may lie lower. Thresholds of attachment aren't checked against measurements."], "members": [{"member": "e⁻ + BH2(NHMe) → BH2⁻ + NHMe (X = H)", "note": "The singlet of BH2⁻ lies too close to its triplet to be sure of its spin.", "ωB97M-V": 5.64, "PBE0-D3(BJ)": 5.34, "r²SCAN-D4": 5.07, "B2GP-PLYP-D3(BJ)": 5.65, "CCSD(T)": 5.59}, {"member": "e⁻ + BMe2(NHMe) → BMe2⁻ + NHMe (X = Me)", "ωB97M-V": 5.56, "PBE0-D3(BJ)": 5.52, "r²SCAN-D4": 5.36, "B2GP-PLYP-D3(BJ)": 5.57, "CCSD(T)": 5.44}, {"member": "e⁻ + BCl2(NHMe) → BCl2⁻ + NHMe (X = Cl)", "ωB97M-V": 4.25, "PBE0-D3(BJ)": 4.28, "r²SCAN-D4": 4.14, "B2GP-PLYP-D3(BJ)": 4.34, "CCSD(T)": 4.18}], "agreement": {"margin": 0.05, "all methods": {"on_each_member's_sign": {"agree": 3, "disagree": 0}, "on_each_pair's_order": {"agree": 2, "disagree": 1}}, "PBE0-D3(BJ) against ωB97M-V": {"on_each_member's_sign": {"agree": 3, "disagree": 0}, "on_each_pair's_order": {"agree": 2, "disagree": 1}, "mean_difference": -0.103, "mean_absolute_difference_as_percent_of_the_mean_size": 2.4, "mean_absolute_difference_in_changes_between_members_as_percent_of_their_mean_size": 23.7}, "r²SCAN-D4 against ωB97M-V": {"on_each_member's_sign": {"agree": 3, "disagree": 0}, "on_each_pair's_order": {"agree": 2, "disagree": 1}, "mean_difference": -0.293, "mean_absolute_difference_as_percent_of_the_mean_size": 5.7, "mean_absolute_difference_in_changes_between_members_as_percent_of_their_mean_size": 33.1}, "B2GP-PLYP-D3(BJ) against ωB97M-V": {"on_each_member's_sign": {"agree": 3, "disagree": 0}, "on_each_pair's_order": {"agree": 3, "disagree": 0}, "mean_difference": 0.0367, "mean_absolute_difference_as_percent_of_the_mean_size": 0.7, "mean_absolute_difference_in_changes_between_members_as_percent_of_their_mean_size": 5.8}, "CCSD(T) against ωB97M-V": {"on_each_member's_sign": {"agree": 3, "disagree": 0}, "on_each_pair's_order": {"agree": 3, "disagree": 0}, "mean_difference": -0.08, "mean_absolute_difference_as_percent_of_the_mean_size": 1.6, "mean_absolute_difference_in_changes_between_members_as_percent_of_their_mean_size": 5.0}}}]}